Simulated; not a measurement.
{"formula": "ThNiIn", "space_group": "P-62m", "property": "phonon-limited electrical resistivity", "method": {"name": "Harmonic phonons and their coupling to the electrons by linear response in PBEsol, with spin–orbit coupling, and then the Boltzmann equation, whose result our own script scales to the converged plasma energy", "program": "dft", "known_error": "In our tests on 16 heavy metals it gave 0.6 to 1.3 times the measured resistivities, and typically 0.85 times."}, "notes": ["The mesh of phonons stands for a supercell 12 Å wide. The electrons' smearing of 0.4 eV, with which the phonons were calculated, can hide a weak charge-density wave. For the sums over the Fermi surface, the phonons and their coupling were interpolated onto a much denser mesh.", "The resistivity that is given without an axis is the inverse of the conductivity's mean over directions, the mean free path is a mean too, and the plasma energy a root mean square.", "In our tests on 19 superconductors, which were without spin–orbit coupling, λ in PBEsol missed the value inferred from experiment by a factor of 1.4 on average.", "It's in PBEsol since we don't run r²SCAN's linear response with spin–orbit coupling."], "caution": "Some of these results are doubtful; see the notes after them.", "structure": {"cell": {"a": 7.325, "c": 4.15}, "sites": [["Th", "3f", 0.4182, 0, 0], ["Ni", "1a", 0, 0, 0], ["Ni", "2d", "1/3", "2/3", 0.5], ["In", "3g", 0.7577, 0, 0.5]], "relaxed_in": "r²SCAN", "starting_structure": "a calculated one from the Materials Project"}, "values": {"resistivity_300K_microohm_cm": 59, "resistivity_by_axis_300K_microohm_cm": {"a": 76, "c": 40}, "resistivity_rise_300K_percent_per_K": 0.34, "resistivity_77K_microohm_cm": 12, "resistivity_of_8nm_wire_along_best_of_three_axes_300K_microohm_cm": 51, "current_weighted_mean_free_path_300K_nm": 5.2, "drude_lifetime_300K_fs": 11, "electronic_thermal_conductivity_by_wiedemann_franz_300K_W_per_m_K": 12, "plasma_energy_eV": 2.7, "plasma_energy_by_axis_eV": {"a": 2.3, "c": 3.4}, "root_mean_square_fermi_speed_1e6_m_per_s": 0.32, "states_of_both_spins_at_fermi_level_per_eV_per_atom": 0.58, "electron_phonon_coupling_lambda": 0.41, "transport_electron_phonon_coupling": 0.4, "phonon_energy_below_which_half_of_the_transport_coupling_lies_meV": 10, "phonon_energy_below_which_half_of_the_resistivity_at_77K_lies_meV": 9.0}, "ground_state": {"method": "r²SCAN", "program": "dft", "energy_above_hull_meV_per_atom": 0, "magnetic_order": "none"}, "notes_on_the_results": {"notes": ["The values aren't for the structure given, but for the one to which it relaxes again in PBEsol without spin–orbit coupling, where its volume is 3.1% smaller.", "In μΩ cm, the resistivity is 1207 times the transport coupling, λ_tr, over the square of the plasma energy in eV, times 0.98 for how fully 300 K excites the phonons, and times 0.89 for the rest: the current favours the states that scatter least, and the bands change within kT of the Fermi level. The rise with temperature and the value at 77 K are by Ziman's formula, which at 77 K lay 10 to 80% above the full Boltzmann equation in our tests.", "The wire is a square one along c, the best of three directions at right angles, whose walls scatter every electron diffusely. Wires in other directions may differ: in our two tests on cubic metals, they gave up to 7% more in NiAl, and about twice as much in ReO₃.", "The mean free path isn't scaled to the converged plasma energy, and its convergence with the mesh for the Fermi surface wasn't checked. With an eighth of the points on the mesh for the Fermi surface, the resistivity comes out 2% lower, and changes by up to 3% along single directions, and the wire's differs by 2%. The full mesh's density of states is within 3% of the converged one. The phonons' own mesh wasn't refined. At q = (0, 0, 0.5) and q = (0.5, 0, 0.5) in the reciprocal axes of the cell that is given, where a distortion would double the primitive cell, the phonons are merely interpolated, so an instability there could be missed."]}, "run_times": {"this_property": ["PBEsol single point, 2 runs (9 atoms): 8 s (96 k-points) and 22 s (588 k-points) on 4 vCPUs (Intel Xeon).", "PBEsol relaxation (9 atoms, 225 k-points, 5 steps): 32 s on 4 vCPUs (Intel Xeon).", "PBEsol+SOC DFPT electron–phonon coupling with its ground state, Boltzmann resistivity and Eliashberg equations (9 atoms, 324 k-points, 12-point q-mesh, 6,144-point fine k- and q-mesh): 51 min on 60 vCPUs (Intel Xeon).", "Together these used 51 vCPU-hours."]}}